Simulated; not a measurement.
{"formula": "CH4N3Rb", "space_group": "Pnma", "property": "Bader charges", "method": {"name": "r²SCAN+rVV10, with Bader's analysis of the density", "program": "our DFT code", "known_error": "In our tests on over 100 crystals, our DFT code's and VASP's mean charges of an element differed by 0.01 e in the median, and by about 0.3 e at most, in perchlorates, where our DFT code's match a calculation with all the electrons."}, "notes": ["Sites are numbered by element in the order of the structure's list, and are given only where an element's atoms differ by 0.05 e or more.", "A Bader charge is not an oxidation state: in a salt it's usually smaller, and in an alloy it also counts how the atoms share the space.", "Our own script averages the atoms' charges, and gives any maximum of the density on a bond between two like atoms of a non-metal or metalloid to those atoms.", "The remaining notes are on the crystal's structure and ground state.", "The gap in r²SCAN+rVV10 is typically 20 to 30% too narrow, by our tests."], "values": {"mean_charges_e": {"Rb": 0.85, "C": 1.58, "N": -1.34, "H": 0.4}, "charges_of_unlike_sites_e": {"H1": 0.46, "H2": 0.34}, "mean_basin_volumes_Å3": {"Rb": 24.8, "C": 4.5, "N": 15.8, "H": 3.0}}, "structure": {"cell": {"a": 6.871, "b": 6.976, "c": 7.408}, "sites": [["Rb", "4c", 0.0261, 0.25, 0.074], ["C", "4c", 0.1424, 0.25, 0.6275], ["N", "4c", 0.0198, 0.25, 0.48], ["N", "8d", 0.1969, 0.0765, 0.6861], ["H", "8d", 0.0476, 0.6262, 0.56], ["H", "8d", 0.2031, 0.593, 0.2866]], "relaxed_in": "r²SCAN+rVV10", "starting_structure": "a measured one from the Crystallography Open Database"}, "ground_state": {"method": "r²SCAN+rVV10", "program": "our DFT code", "energy_above_hull_meV_per_atom": 0, "magnetic_order": "none"}, "run_times": {"this_property": ["Our DFT code, r²SCAN+rVV10 single point with Bader charges (36 atoms, 120 k-points): 16 s on 16 vCPUs (AMD EPYC)."]}}